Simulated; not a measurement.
{"formula": "MgS2O7", "space_group": "P-1", "property": "vacancy", "of": {"defect": "Mg vacancy", "site": ["Mg", "1h", 0.5, 0.5, 0.5], "charge": 0}, "method": {"name": "r²SCAN supercell, relaxed in a fixed cell", "program": "dft", "known_error": "In 25 pure metals the vacancy's energy was 0.3 eV from the measured one on average and up to 1.1 eV off, and five vacancies other than O's in compounds with a gap were 0.2 to 1.1 eV too low; no alloy or metallic compound was checked, and of magnetic compounds only two oxides, whose O vacancies were 0.3 and 0.9 eV too high."}, "notes": ["It is in a supercell of 80 atoms that repeats every 10.4 Å.", "In the compound the chemical potential of Mg is at most its element's, and wherever it is lower, the vacancy costs less by as much.", "Only the neutral defect was calculated, though in a crystal with a gap a charged one may cost less.", "An element's sites are numbered in the order in which the structure lists them.", "The remaining notes are on the crystal's structure and ground state.", "The gap in r²SCAN is typically 20 to 30% too narrow, by our tests."], "caution": "Some of these results are doubtful; see the notes after them.", "structure": {"cell": {"a": 4.912, "b": 6.978, "c": 8.241, "alpha": 92.39, "beta": 94.72, "gamma": 105.92}, "sites": [["Mg", "1a", 0, 0, 0], ["Mg", "1h", 0.5, 0.5, 0.5], ["S", "2i", 0.0032, 0.6427, 0.2661], ["S", "2i", 0.3689, 0.7506, 0.811], ["O", "2i", 0.0885, 0.8072, 0.1643], ["O", "2i", 0.1597, 0.3208, 0.6034], ["O", "2i", 0.159, 0.8596, 0.8199], ["O", "2i", 0.2175, 0.5245, 0.8624], ["O", "2i", 0.2308, 0.5571, 0.3155], ["O", "2i", 0.3969, 0.1894, 0.0633], ["O", "2i", 0.4464, 0.7294, 0.6469]], "relaxed_in": "r²SCAN", "starting_structure": "a calculated one from the Materials Project"}, "values": {"formation_energy_with_its_atom_put_in_its_element_eV": 11.34, "the_same_with_no_atom_moved_eV": 11.57, "element_as": "hcp Mg (space group P6_3/mmc)", "change_of_net_moment_muB": 2.0}, "ground_state": {"method": "r²SCAN", "program": "dft", "energy_above_hull_meV_per_atom": 0, "magnetic_order": "none"}, "notes_on_the_results": {"notes": ["Of the sites that DFT relaxed, the cheapest is Mg2.", "Relaxing moves the nearest atoms: 6 O by 0.01 to 0.13 Å outwards.", "The crystal's gap in r²SCAN is 6.62 eV, and the vacancy leaves 1.0 electrons in it, about 0.4 eV above the valence band, and 2.0 empty states in it, about 0.4 eV above the valence band. Further filled levels lie up to about 0.2 eV above the valence band.", "Many real oxides, nitrides and halides trap a hole on one or two anions beside a cation's vacancy, and a functional without exact exchange tends to spread it. So such a vacancy's empty levels may lie much deeper in the gap, and nothing here shows that it is a shallow acceptor.", "A learned potential (PET-OMat) gave DFT its first guesses. It also pushed the atoms around this vacancy to look for other minima, and the lowest that it reached in that way led DFT to the same energy as another starting structure. Eight further starting structures for DFT had a new bond between two of the vacancy's anions. Those gave no clearly lower form. Also relaxed: Mg1, 0.09 eV higher (its largest move is O's 0.24 Å)."]}, "run_times": {"this_property": ["The learned potential PET-OMat, relaxations of a supercell with a vacancy (79 atoms, 2 defect positions): 2.8 min on 16 vCPUs (Intel Xeon).", "r²SCAN relaxation in a fixed cell, 23 runs (8 k-points): from 28 s (80 atoms, 6 steps) to 2.2 min (79 atoms, spin-polarised, 10 steps) on 16 vCPUs, summing to 26 min.", "r²SCAN single point, 49 runs: from 9 s (20 atoms, 72 k-points) to 77 s (79 atoms, 8 k-points, spin-polarised) on 16 vCPUs, summing to 38 min.", "r²SCAN single point (20 atoms, 32 k-points): 11 s on 4 vCPUs (AMD EPYC).", "Together these used 18 vCPU-hours.", "Its runs, timed or not, include those on the perfect crystal, but not any shared ones behind its element's energy."]}}